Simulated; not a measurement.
{"title": "K dissolved in CsCl-type RuSi", "series": ["Guests in CsCl-type RuSi, on the Ru site", "Guests in CsCl-type RuSi, on the Si site", "K in silicides, on a metal's site", "K in silicides, on a non-metal's site"], "method": "Plane-wave PAW DFT in our DFT code, in a neutral periodic cell of the ideal crystal, of fixed size, at 0 K, with no zero-point energy or spin–orbit coupling. The learned potential PET-OMat-S 1.0 proposed starting structures, and gives none of the values. r²SCAN relaxed them with quicker settings: a 2×2×2 k-mesh, a smearing of 0.2 eV, coarser grids, larger cores for a host's late metals, and plane waves that fade out around 390 eV. r²SCAN's energies are single points at those structures, on a 6×6×6 mesh (interpolated from a coarser one) with that cutoff at 450 eV and a search for lower electronic and magnetic states, and are extrapolated from a smearing of 0.1 eV to none. PBEsol, RPBE and optB86b-vdW gave single points on the coarse mesh, with spin only where r²SCAN has moments and with those structures stretched to each one's own lattice, and take r²SCAN's correction for the mesh.", "definitions": "A solution energy is that of putting one guest atom in the crystal, and is positive where that costs energy. The guest comes from body-centred cubic K. A removed host atom goes to a reservoir at either of two limits. Each is where the host meets that pure element (hexagonal close-packed Ru; diamond-cubic Si) or, if that comes first, where the other element's vacancies cost nothing. Each method has its own limits, which are named as in r²SCAN. These are outer bounds, which ignore antisites, the host's other compounds and any that the guest would form. A relaxation volume is by how much the defect would swell a free crystal, from the cell's pressure. The strain energy is roughly what that swelling would take off the solution energy, and hasn't been taken off. A route's highest saddle includes the making of any vacancy, and so is its activation energy in equilibrium, along its easiest direction. Routes and sites that aren't listed aren't compared, and may be lower.", "known_errors": "These solution energies haven't been checked against measurements. In compounds, activation energies were on average 51% off the measured ones, and 9 of 10 were too high. That misses our mark for the values. In tests, a final mesh 1.6 times as dense moved 9 solution energies by 0.03 eV on average (0.9% of their size, and 0.06 eV at most). Cells of twice the size moved 15 solution energies by 0.05 eV on average (1.4% of their size, and 0.19 eV at most). VASP in our DFT code's place moved 9 solution energies by 0.01 eV on average (0.3% of their size, and 0.03 eV at most).", "doubts": ["Some of these results are doubtful; see the notes after them."], "host": {"name": "CsCl-type RuSi", "structure": "CsCl type", "space_group": "Pm-3m (221)", "r²SCAN lattice constants, Å": [2.914, 2.914, 2.914], "r²SCAN bulk modulus, GPa": 279, "supercell": "108 sites, at least 12.36 Å from their images", "formation energy, eV per atom": {"r²SCAN": -0.65, "PBEsol": -0.71, "RPBE": -0.6, "optB86b-vdW": -0.59}, "r²SCAN mean Bader charges, e": {"Ru": -0.78, "Si": 0.78}, "r²SCAN chemical potentials, in eV from the pure elements'": {"Si-rich": {"Ru": -1.3, "Si": 0.0}}}, "sites": {"on the Ru site": {"solution energy, eV": {"against pure Ru": {"r²SCAN": 8.22, "PBEsol": 7.53, "RPBE": 7.63, "optB86b-vdW": 7.05}, "Ru-rich (where Si vacancies cost nothing)": {"r²SCAN": 7.19, "PBEsol": 7.02, "RPBE": 6.9, "optB86b-vdW": 6.47}, "Si-rich": {"r²SCAN": 6.92, "PBEsol": 6.1, "RPBE": 6.43, "optB86b-vdW": 5.87}}, "agreement": "r²SCAN, PBEsol, RPBE and optB86b-vdW put its value against pure Ru from 7.05 to 8.22 eV, a spread of 14% of r²SCAN's value.", "in r²SCAN": {"guest's nearest atoms' distances, Å": {"Si": [2.68, 2.68, 2.68, 2.68, 2.68, 2.68, 2.68, 2.68], "Ru": [2.97, 2.97, 2.97, 2.97, 2.98, 2.98]}, "guest's Bader charge, e": 0.43, "guest's Bader volume, Å³": 11.5, "guest's moment, μB": 0.0, "relaxation volume, Å³": 14.3, "those distances in the perfect crystal, Å": {"Si": [2.52, 2.52, 2.52, 2.52, 2.52, 2.52, 2.52, 2.52], "Ru": [2.91, 2.91, 2.91, 2.91, 2.91, 2.91]}, "guest's distance from the site, Å": 0.0, "largest move of a host atom, Å": 0.16, "strain energy of the fixed cell, eV": 0.13, "atoms around the guest (x y z from it, Å)": "Si -1.55 1.55 -1.55; Si -1.55 -1.55 -1.55; Si 1.55 1.55 -1.55; Si 1.55 -1.55 -1.55; Si -1.55 1.55 1.55; Si -1.55 -1.55 1.55; Si 1.55 1.55 1.55; Si 1.55 -1.55 1.55; Ru 0.00 -2.97 0.00; Ru -2.97 0.00 0.00; Ru 2.97 0.00 0.00; Ru 0.00 2.97 0.00; Ru 0.00 0.00 2.98; Ru 0.00 0.00 -2.98"}}, "on the Si site": {"solution energy, eV": {"against pure Si": {"r²SCAN": 4.76, "PBEsol": 4.91, "RPBE": 5.05, "optB86b-vdW": 4.39}, "Ru-rich (where Si vacancies cost nothing)": {"r²SCAN": 4.49, "PBEsol": 3.99, "RPBE": 4.58, "optB86b-vdW": 3.79}, "Si-rich": {"r²SCAN": 4.76, "PBEsol": 4.91, "RPBE": 5.05, "optB86b-vdW": 4.39}}, "agreement": "r²SCAN, PBEsol, RPBE and optB86b-vdW put its value against pure Si from 4.39 to 5.05 eV, a spread of 14% of r²SCAN's value.", "in r²SCAN": {"guest's nearest atoms' distances, Å": {"Ru": [2.68, 2.68, 2.68, 2.68, 2.68, 2.68, 2.68, 2.68], "Si": [2.94, 2.94, 2.94, 2.94, 2.94, 2.94]}, "guest's Bader charge, e": 0.47, "guest's Bader volume, Å³": 10.9, "guest's moment, μB": 0.0, "relaxation volume, Å³": 8.9, "those distances in the perfect crystal, Å": {"Ru": [2.52, 2.52, 2.52, 2.52, 2.52, 2.52, 2.52, 2.52], "Si": [2.91, 2.91, 2.91, 2.91, 2.91, 2.91]}, "guest's distance from the site, Å": 0.0, "largest move of a host atom, Å": 0.15, "strain energy of the fixed cell, eV": 0.05, "atoms around the guest (x y z from it, Å)": "Ru -1.55 -1.54 1.55; Ru -1.55 -1.54 -1.55; Ru 1.54 1.55 1.55; Ru 1.55 1.54 -1.55; Ru 1.54 -1.55 -1.55; Ru 1.54 -1.55 1.55; Ru -1.55 1.55 1.55; Ru -1.54 1.55 -1.55; Si 0.00 0.00 2.94; Si 0.00 0.00 -2.94; Si 0.00 -2.94 0.00; Si 2.94 0.00 0.00; Si -2.94 0.00 0.00; Si 0.00 2.94 0.00"}}}, "compared": {"Ru-rich (where Si vacancies cost nothing)": {"lowest of these sites": {"r²SCAN": "Si site", "PBEsol": "Si site", "RPBE": "Si site", "optB86b-vdW": "Si site"}, "each route's highest saddle over the guest on its lowest site, eV": {"by Ru vacancies": {"r²SCAN": 6.25, "PBEsol": 7.54, "RPBE": 6.02, "optB86b-vdW": 6.75}, "by Si vacancies": {"r²SCAN": 2.06, "PBEsol": 2.17, "RPBE": 1.8, "optB86b-vdW": 1.85}}, "lowest of these routes": {"r²SCAN": "by Si vacancies", "PBEsol": "by Si vacancies", "RPBE": "by Si vacancies", "optB86b-vdW": "by Si vacancies"}}, "Si-rich": {"lowest of these sites": {"r²SCAN": "Si site", "PBEsol": "Si site", "RPBE": "Si site", "optB86b-vdW": "Si site"}, "each route's highest saddle over the guest on its lowest site, eV": {"by Ru vacancies": {"r²SCAN": 5.44, "PBEsol": 4.78, "RPBE": 4.61, "optB86b-vdW": 4.95}, "by Si vacancies": {"r²SCAN": 2.33, "PBEsol": 3.09, "RPBE": 2.27, "optB86b-vdW": 2.45}}, "lowest of these routes": {"r²SCAN": "by Si vacancies", "PBEsol": "by Si vacancies", "RPBE": "by Si vacancies", "optB86b-vdW": "by Si vacancies"}}}, "notes_on_the_results": {"doubts": ["In r²SCAN the guest and a vacancy on the Ru sites still attract by 0.44 eV when 4.12 Å apart. If that comes from the cell's size, that site's solution, binding and activation energies are off by up to as much.", "In r²SCAN the guest and a vacancy on the Si sites still repel by 0.54 eV when 5.05 Å apart. If that comes from the cell's size, that site's solution, binding and activation energies are off by up to as much.", "The route by Ru vacancies has doubts, which its own record lists.", "The route by Si vacancies has doubts, which its own record lists."]}, "run_times": ["r²SCAN relaxation of the perfect supercell, in our DFT code (108 atoms): 90 s on 16 vCPUs (Intel Xeon).", "r²SCAN single points at the full cutoff, on the fine mesh with a search for lower electronic states, and on the coarse mesh, in our DFT code, 3 runs (108 atoms): 41 to 47 s each on one H100.", "single points in PBEsol, RPBE, optB86b-vdW, in our DFT code, 3 runs (108 atoms): 11 to 16 s each on one H100.", "relaxations of a reference crystal or molecule in each functional, in our DFT code, 8 runs (2 to 8 atoms): 6 to 15 s each on 8 vCPUs (AMD EPYC).", "a search for single sites' forms with the learned potential PET-OMat-S 1.0, which only proposes structures, 2 runs (108 atoms): 47 to 50 s each on 4 vCPUs (AMD EPYC).", "r²SCAN relaxations of one site, in our DFT code, 2 runs (108 atoms): 59 to 62 s each on 8 vCPUs (AMD EPYC 9755)."]}